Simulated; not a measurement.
{"formula": "YAs3O9", "space_group": "Cc", "property": "Seebeck coefficient against doping and temperature", "of": {"carriers": "electrons"}, "method": {"name": "Boltzmann equation at a constant relaxation time, on HSE06's bands with spin–orbit coupling, as our own script fitted them to its levels and r²SCAN's", "program": "The DFT code and BoltzTraP2 26.3.1", "known_error": "In our only tests with gaps over 1 eV in r²SCAN, on three oxides and TiCoSb, whose gaps reach 2.2 eV, it fell short of all 14 measured coefficients, typically by a third. Our checks add no k-points between the lines that a note describes, so a value can occasionally be off by several times what they show, above all where many bands cross near an edge, as in a supercell."}, "notes": ["Each mass is that of one parabolic band with as many electrons and the same conductivity or Seebeck coefficient.", "The values without an axis are for grains of all orientations side by side. In so low a symmetry the axes are the conductivity's principal ones, which are found anew at each doping and temperature.", "While one sign of carrier conducts, the coefficient depends on how the relaxation time changes with energy, and not on its length. The second set of values has scattering in proportion to the density of states, which in doped crystals missed measurements by more, nearly always falling short, and sometimes had the wrong sign.", "The highest power factor is sought among the dopings of 10¹⁷ to 10²¹ per cm³ that give the coefficient the carriers' own sign, and leave the Fermi level within 0.5 eV of the gap.", "Doping only moves the Fermi level in the static crystal's bands, which is crude at 10²¹ per cm³. Phonon drag and polarons are left out, and whether the crystal can be so doped or so heated isn't calculated.", "The remaining notes are on the crystal's structure and ground state.", "The gap in r²SCAN is typically 20 to 30% too narrow, by our tests."], "values": {"net_doping_per_cm3": [1e+18, 1e+19, 1e+20, 1e+21], "seebeck_coefficient_microvolt_per_K": {"300 K": [-429, -236, -82, -19], "600 K": [-520, -323, -144, -33], "900 K": [-573, -376, -188, -46]}, "seebeck_coefficient_with_scattering_by_density_of_states_microvolt_per_K": {"300 K": [-382, -193, -51, 2], "600 K": [-468, -273, -99, 5], "900 K": [-518, -321, -136, 4]}, "seebeck_coefficient_by_axis_microvolt_per_K": {"best conducting": {"300 K": [-429, -237, -82, -23], "600 K": [-521, -324, -145, -40], "900 K": [-576, -378, -192, -57]}, "second": {"300 K": [-429, -236, -82, -16], "600 K": [-519, -323, -144, -29], "900 K": [-572, -375, -187, -40]}, "third": {"300 K": [-428, -236, -81, -16], "600 K": [-519, -322, -143, -28], "900 K": [-571, -374, -186, -38]}}, "conductivity_over_relaxation_time_1e18_per_ohm_m_s": {"300 K": [0.045, 0.45, 4.2, 29], "600 K": [0.043, 0.42, 4.0, 27], "900 K": [0.04, 0.4, 3.8, 25]}, "conductivity_over_relaxation_time_by_axis_1e18_per_ohm_m_s": {"best conducting": {"300 K": [0.049, 0.48, 4.6, 34], "600 K": [0.046, 0.46, 4.4, 32], "900 K": [0.044, 0.43, 4.2, 30]}, "second": {"300 K": [0.047, 0.47, 4.4, 29], "600 K": [0.044, 0.44, 4.2, 28], "900 K": [0.041, 0.41, 3.9, 25]}, "third": {"300 K": [0.04, 0.4, 3.7, 24], "600 K": [0.038, 0.37, 3.5, 23], "900 K": [0.035, 0.35, 3.3, 21]}}, "fermi_level_above_the_conduction_band_bottom_eV": {"300 K": [-0.06, 0.0, 0.12, 0.48], "600 K": [-0.18, -0.06, 0.1, 0.47], "900 K": [-0.33, -0.14, 0.07, 0.45]}, "conductivity_mass_in_electron_masses": {"300 K": [0.62, 0.63, 0.67, 0.98], "600 K": [0.66, 0.66, 0.7, 1.0], "900 K": [0.71, 0.71, 0.74, 1.1]}, "seebeck_mass_in_electron_masses": {"300 K": [0.6, 0.61, 0.61, 0.63], "600 K": [0.61, 0.61, 0.62, 0.55], "900 K": [0.62, 0.62, 0.62, 0.51]}, "highest_power_factor_over_relaxation_time_1e10_W_per_m_K2_s": {"300 K": 3.2, "600 K": 8.4, "900 K": 14}, "doping_at_that_power_factor_per_cm3": {"300 K": 4e+19, "600 K": 1e+20, "900 K": 2e+20}, "seebeck_coefficient_at_that_power_factor_microvolt_per_K": {"300 K": -132, "600 K": -142, "900 K": -150}, "gap_of_these_bands_eV": 5.46}, "structure": {"cell": {"a": 14.724, "b": 6.96, "c": 10.48, "beta": 128.08}, "sites": [["Y", "4a", 0, 0.2298, 0], ["As", "4a", 0.1464, 0.4187, 0.8317], ["As", "4a", 0.2606, 0.0714, 0.7826], ["As", "4a", 0.3542, 0.3905, 0.6691], ["O", "4a", 0.0558, 0.3177, 0.8525], ["O", "4a", 0.0982, 0.4853, 0.1577], ["O", "4a", 0.1304, 0.0138, 0.6216], ["O", "4a", 0.2212, 0.4001, 0.4761], ["O", "4a", 0.2581, 0.2569, 0.8939], ["O", "4a", 0.3413, 0.1626, 0.7252], ["O", "4a", 0.3435, 0.0946, 0.4151], ["O", "4a", 0.3607, 0.4456, 0.287], ["O", "4a", 0.463, 0.3802, 0.6642]], "relaxed_in": "r²SCAN", "starting_structure": "a guess, made by putting other elements into another crystal's structure, and relaxing or resizing it with learned potentials"}, "ground_state": {"method": "r²SCAN", "program": "dft", "energy_above_hull_meV_per_atom": 46, "magnetic_order": "none"}, "notes_on_the_results": {"notes": ["The bands are r²SCAN's, corrected by a fit to HSE06's own levels at 36 k-points. Near the edges the fit misses a point that is left out of it by about 2 meV, on average.", "The bands have a gap of 5.46 eV, against a gap of 4.23 eV in r²SCAN with spin–orbit coupling.", "Within 0.3 eV of their bottom, the conduction bands have minima at Γ (one valley).", "The sums count the calculated bands' states within 1.2 eV of the band edges, with BoltzTraP2's limit on the Fermi function's argument (fd._FD_XMAX) set to 60. For the second set, our script finds the mean squared velocity at each energy in bins of 0.005 meV, on up to eight randomly shifted k-meshes.", "BoltzTraP2 interpolated the bands from 285 k-points that symmetry leaves distinct, and misses further points near the edges by about 1 meV. The crystal's lattice planes lie up to 8.2 Å apart, so each k-point near a band edge was put on a line of 16 across the zone, at right angles to those planes. As a check, the sums were repeated with lines of half as many, and with a Fourier series that is smoother from one line to the next, each time with other random shifts. That changes the given tables of Seebeck coefficients and conductivities by 2% or less, with a coefficient's size taken as at least 86 μV/K and at most 500."]}, "run_times": {"this_property": ["r²SCAN+SOC single point with band energies, 6 runs (26 atoms, 24 k-points): from 33 s (bands at 6 k-points) to 89 s (bands at 32 k-points) on 16 vCPUs (Intel Xeon), summing to 6.0 min.", "Gaussian-process model of a hybrid's correction to the bands, 3 runs: 1 s each on 4 vCPUs (AMD EPYC), summing to 3 s.", "HSE06+SOC single point with band energies, 5 runs (26 atoms, 12 k-points, bands at 6 k-points, light settings): 94 s to 6.4 min each on 32 vCPUs, summing to 20 min.", "r²SCAN+SOC single point with band energies, 3 runs (26 atoms, 24 k-points): from 2.0 min to 4.7 min (both of those: bands at 66 k-points) on 16 vCPUs (Intel Xeon), summing to 11 min.", "BoltzTraP2, band interpolation and Boltzmann transport, 3 runs (26 atoms, 42 bands): from 40 s (165 irreducible k-points) to 47 s (285 irreducible k-points) on 4 vCPUs (Intel Xeon), summing to 2.2 min.", "BoltzTraP2, band interpolation and search for valleys (26 atoms, 42 bands, 92 irreducible k-points): 3 s on 4 vCPUs (Intel Xeon).", "Together these used 15 vCPU-hours."]}}